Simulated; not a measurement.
{"formula": "SrCaSi2P4", "space_group": "I-4", "property": "phonon spectrum", "method": {"name": "harmonic phonons by finite displacements in r²SCAN", "program": "Our DFT code for the forces and phonopy 4.13 for the interpolation, with our own scripts for the force constants and sums", "known_error": "In our tests of r²SCAN, 11 of 136 crystals with a measured structure had an imaginary mode, and in 7 crystals whose lowest mode was at 20i to 73i cm⁻¹, VASP's lay within 9 cm⁻¹ of it."}, "notes": ["The force constants are from frozen waves at 4 distinct wavevectors, on a superlattice that is at least 12 Å across.", "The LO–TO splitting is from Born charges and ε∞ found by perturbation theory in our DFT code with r²SCAN.", "The optical frequencies at Γ are without the shift of the longitudinal modes.", "The zone's boundary is listed only where a wave doubles the cell.", "The dispersion's lines are in the reciprocal axes of the conventional cell, and run from Γ up to the wave that doubles the primitive cell. A point with * is interpolated, which is least sure for the lowest branches, and can make a real mode imaginary. At ζ = 0 the longitudinal modes have their shift for that direction.", "A negative frequency is an imaginary one.", "Wavevectors q are in the reciprocal axes of the conventional cell.", "The remaining notes are on the crystal's structure and ground state.", "The gap in r²SCAN is typically 20 to 30% too narrow, by our tests."], "caution": "Some of these results are doubtful; see the notes after them.", "structure": {"cell": {"a": 6.72, "c": 7.911}, "sites": [["Sr", "2a", 0, 0, 0], ["Ca", "2c", 0, 0.5, 0.25], ["Si", "2b", 0, 0, 0.5], ["Si", "2d", 0, 0.5, 0.75], ["P", "8g", 0.1649, 0.2437, 0.6318]], "relaxed_in": "r²SCAN", "starting_structure": "a calculated one from the Open Quantum Materials Database"}, "values": {"has_imaginary_modes": true, "most_imaginary_frequency_cm-1": -49, "most_imaginary_at": "q = (0, 0, 1)", "highest_frequency_cm-1": 534, "optical_frequencies_at_gamma_cm-1": [75, 95, 117, 117, 157, 163, 163, 179, 179, 220, 255, 255, 300, 302, 395, 403, 449, 469, 469, 499, 499], "highest_longitudinal_frequency_at_gamma_cm-1": 534, "frequencies_at_zone_boundary_cm-1": {"q = (0, 0, 1)": [-49, -49, 17, 69, 129, 129, 145, 145, 173, 183, 188, 188, 232, 237, 260, 260, 349, 353, 433, 459, 483, 483, 502, 502], "q = (1/2, 0, 1/2)": [-30, 58, 86, 99, 117, 124, 133, 154, 162, 169, 184, 196, 205, 240, 249, 289, 330, 377, 410, 447, 480, 491, 501, 509], "q = (1/2, 1/2, 0)": [9, 58, 72, 74, 112, 133, 142, 148, 159, 182, 187, 191, 217, 224, 275, 275, 347, 360, 414, 443, 483, 493, 497, 509]}, "dispersion_cm-1": {"(ζ, 0, 0)": {"ζ = 0": [0, 0, 0, 75, 95, 117, 119, 157, 163, 164, 179, 194, 220, 255, 267, 300, 302, 395, 403, 449, 469, 475, 499, 534], "ζ = 1/4*": [-27, 38, 72, 91, 97, 125, 131, 143, 160, 165, 173, 190, 217, 254, 258, 298, 312, 388, 406, 446, 474, 479, 499, 529], "ζ = 1/2*": [-41, 50, 67, 96, 119, 130, 140, 149, 164, 169, 177, 184, 209, 245, 250, 287, 335, 372, 415, 448, 480, 486, 500, 518], "ζ = 3/4*": [-37, 13, 37, 67, 123, 132, 137, 149, 174, 178, 186, 195, 224, 241, 247, 270, 348, 358, 427, 454, 483, 486, 501, 507], "ζ = 1": [-49, -49, 17, 69, 129, 129, 145, 145, 173, 183, 188, 188, 232, 237, 260, 260, 349, 353, 433, 459, 483, 483, 502, 502]}, "(ζ, ζ, 0)": {"ζ = 0": [0, 0, 0, 75, 95, 117, 119, 157, 163, 164, 179, 194, 220, 255, 267, 300, 302, 395, 403, 449, 469, 475, 499, 534], "ζ = 1/8*": [23, 33, 46, 81, 94, 121, 126, 149, 162, 165, 181, 186, 219, 249, 269, 299, 307, 391, 404, 448, 472, 477, 499, 531], "ζ = 1/4*": [25, 55, 73, 86, 113, 124, 138, 140, 155, 170, 174, 186, 215, 236, 271, 295, 320, 382, 408, 446, 479, 481, 499, 523], "ζ = 3/8*": [13, 61, 80, 84, 106, 126, 141, 150, 164, 172, 182, 188, 214, 226, 272, 286, 336, 370, 412, 444, 482, 488, 499, 513], "ζ = 1/2": [9, 58, 72, 74, 112, 133, 142, 148, 159, 182, 187, 191, 217, 224, 275, 275, 347, 360, 414, 443, 483, 493, 497, 509]}, "(0, 0, ζ)": {"ζ = 0": [0, 0, 0, 93, 117, 117, 121, 157, 163, 163, 179, 179, 244, 255, 255, 300, 302, 395, 404, 462, 469, 469, 499, 499], "ζ = 1/4*": [29, 29, 47, 85, 112, 112, 117, 162, 162, 165, 181, 181, 242, 256, 256, 293, 306, 389, 411, 461, 471, 471, 499, 499], "ζ = 1/2*": [40, 40, 63, 77, 106, 106, 122, 158, 158, 179, 184, 184, 236, 259, 259, 274, 318, 379, 422, 459, 478, 478, 499, 499], "ζ = 3/4*": [-28, -28, 36, 74, 118, 118, 151, 151, 151, 187, 187, 187, 232, 252, 260, 260, 334, 366, 430, 459, 482, 482, 501, 501], "ζ = 1": [-49, -49, 17, 69, 129, 129, 145, 145, 173, 183, 188, 188, 232, 237, 260, 260, 349, 353, 433, 459, 483, 483, 502, 502]}}, "density_of_states": {"bin_width_cm-1": 40, "percent_of_modes": [1, 8, 9, 13, 15, 7, 7, 3, 4, 4, 4, 6, 15, 0], "percent_imaginary": 3.4}, "mean_frequency_cm-1": null, "zero_point_energy_meV_per_atom": null, "vibrational_entropy_J_per_K_mol_atoms": null, "isochoric_heat_capacity_J_per_K_mol_atoms": null}, "ground_state": {"method": "r²SCAN", "program": "our DFT code", "energy_above_hull_meV_per_atom": 32, "magnetic_order": "none"}, "notes_on_the_results": {"notes": ["There are imaginary modes at 2 of the 4 wavevectors that were calculated. The lowest calculated mode is 49i cm⁻¹ at the zone-boundary point q = (0, 0, 1). It has 58% of its kinetic energy on P, 23% on Sr and 16% on Ca. So the crystal would distort at 0 K, unless zero-point motion prevents it. Heat can make such a structure stable, which harmonic phonons can't show.", "The sums over the modes don't count as values, since they need every mode to be real. With every imaginary mode, which is 3.4% of all, taken as a real one of the same size, the sums over the zone give a mean frequency of 251 cm⁻¹, a zero-point energy of 46.6 meV per atom, and at 298 K an entropy of 28.1 and a heat capacity of 21.5 J/(K·mol of atoms). The lowest gap in the spectrum runs from 395 to 403 cm⁻¹."]}, "run_times": {"this_property": ["Our DFT code, r²SCAN single point, 15 runs (8 atoms, 128 k-points): 11 to 20 s each on 4 vCPUs (AMD EPYC), summing to 4.5 min.", "Our DFT code, r²SCAN single point, 44 runs (16 atoms, 64 k-points): 9 to 16 s each on 16 vCPUs (AMD EPYC), summing to 8.3 min.", "Our DFT code, r²SCAN DFPT permittivity and Born charges with their ground state (8 atoms, 96 k-points, further k-points of its own for the field's response): 13 s on 16 vCPUs (AMD EPYC).", "phonopy, phonon spectrum and thermal properties from given force constants (8 atoms): 3 s on 4 vCPUs (AMD EPYC).", "phonopy, phonon density of states from given force constants (8 atoms): 2 s on 4 vCPUs (AMD EPYC).", "phonopy, phonon dispersion from given force constants (8 atoms): 2 s on 4 vCPUs (AMD EPYC).", "Together these used 2.6 vCPU-hours."]}}